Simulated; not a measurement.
{"formula": "C18H18CuN8O16", "space_group": "P-1", "property": "refractive index and optical absorption", "method": {"name": "r²SCAN+rVV10 by independent particles, moved to HSE06's gap, without excitons, local fields, phonons or spin–orbit coupling", "program": "dft", "known_error": "We have no test on magnets, and in our tests on 54 other crystals with direct gaps over 1.2 eV, it missed the refractive index measured below the gap by 3% on average."}, "notes": ["In a magnet one shift for all transitions is crude, and those within an ion's own shell, which colour many such crystals, are missing. Local fields, which are strong in a molecule or a molecular ion, would lower the index most along its bonds, and can halve the birefringence, though they hardly changed a carbonate's.", "The onsets share the error of HSE06's gap. In our tests on nine magnetic oxides of copper, HSE06's gap was always wider than the measured one, by 1.4 eV on average.", "Coordinates of k are in the reciprocal axes of the conventional cell.", "The remaining notes are on the crystal's structure and ground state.", "Without a U, the gap in r²SCAN+rVV10 of a compound with moments on an open d shell can be several times too narrow.", "r²SCAN+rVV10 can choose the wrong magnetic order, or give one to a crystal that really has none."], "caution": "The crystal's structure or ground state is in some doubt; see the notes after the results.", "structure": {"cell": {"a": 7.924, "b": 8.18, "c": 9.373, "alpha": 74.74, "beta": 91.36, "gamma": 87.44}, "sites": [["Cu", "1a", 0, 0, 0], ["C", "2i", 0.0572, 0.2825, 0.7502], ["C", "2i", 0.109, 0.1897, 0.6461], ["C", "2i", 0.1092, 0.4541, 0.7129], ["C", "2i", 0.2052, 0.524, 0.5954], ["C", "2i", 0.207, 0.2577, 0.527], ["C", "2i", 0.2536, 0.4236, 0.5023], ["C", "2i", 0.3338, 0.856, 0.9929], ["C", "2i", 0.4043, 0.3065, 0.0054], ["C", "2i", 0.4861, 0.0522, 0.2136], ["O", "2i", 0.019, 0.7742, 0.1311], ["O", "2i", 0.0553, 0.0349, 0.2546], ["O", "2i", 0.0854, 0.4318, 0.1582], ["O", "2i", 0.1409, 0.929, 0.5982], ["O", "2i", 0.1763, 0.6344, 0.8536], ["O", "2i", 0.2291, 0.9785, 0.9383], ["O", "2i", 0.3781, 0.648, 0.3489], ["O", "2i", 0.4302, 0.3969, 0.3184], ["N", "2i", 0.0624, 0.0169, 0.6648], ["N", "2i", 0.0631, 0.5598, 0.8111], ["N", "2i", 0.3597, 0.4936, 0.3814], ["N", "2i", 0.4765, 0.8357, 0.9296], ["H", "2i", 0.2442, 0.6527, 0.577], ["H", "2i", 0.2439, 0.1823, 0.4528], ["H", "2i", 0.3111, 0.7626, 0.0965], ["H", "2i", 0.2791, 0.2588, -0.0022], ["H", "2i", 0.3496, 0.0481, 0.2225], ["H", "2i", 0.3981, 0.3935, 0.0754], ["H", "2i", 0.4441, 0.3723, 0.8957], ["H", "2i", 0.459, 0.0747, 0.7769], ["H", "2i", 0.4611, 0.8997, 0.6976]], "relaxed_in": "r²SCAN+rVV10", "starting_structure": "a measured one from the Crystallography Open Database"}, "values": {"refractive_index_at_long_wavelengths": 1.85, "electronic_permittivity": 3.41, "refractive_index_at_589_nm": 1.95, "refractive_index_at_589_nm_by_polarisation": {"at 42° from a": 1.61, "at 11° from b": 1.96, "at 48° from c": 2.22}, "birefringence_at_long_wavelengths": 0.487, "birefringence_at_589_nm": 0.614, "abbe_number": 9.4, "onset_of_direct_absorption_at_1_per_μm_eV": 3.07, "onset_above_band_gap_eV": 0.09, "onset_of_direct_absorption_at_10_per_μm_eV": 3.36, "direct_absorption_at_589_nm_per_μm": 0, "efficiency_of_an_ideal_solar_cell_0.5_μm_thick_by_direct_absorption_percent": 3.9}, "ground_state": {"method": "r²SCAN+rVV10", "program": "dft", "energy_above_hull_meV_per_atom": 515, "magnetic_order": "ferromagnetic", "kind_of_order_is_decided_in_this_method": false}, "notes_on_the_results": {"notes": ["Every transition is moved up by 1.09 eV, which makes the least direct gap 2.99 eV, as in HSE06. That is also its band gap, to within 0.02 eV.", "The transition across r²SCAN+rVV10's least direct gap, at a point near k = (−0.04, 0.25, 0.26), is forbidden or nearly so: its Kane energy 2|p|²/m is under 0.01 eV. The first transition at that point whose mean Kane energy is 1 eV or more lies 1.04 eV higher.", "Some polarisation reaches 1 per μm at 3.04 eV, and at 3.57 eV all of them do, a spread of 0.53 eV. The first polarisation lies at 48° from c and the last at 34° from a, 88° apart.", "Up to 10 eV, the mean ε₂, smoothed by 0.1 eV, has peaks of 3.7 at 3.9 eV, 3.7 at 6.0 eV, 0.99 at 7.9 eV and 1.0 at 8.3 eV.", "Sunlight (AM1.5G) offers 2.0 mA/cm² above the band gap of 2.98 eV, of which a film 500 nm thick on a mirror, with no reflection at its front, absorbs 1.6. With only the radiative loss of a perfect absorber with that gap, a film's efficiency would be 3.9%.", "The remaining notes are on the crystal's structure and ground state.", "Its volume ends 8% smaller than in the measured structure from which it began. The calculation leaves out thermal and zero-point expansion.", "The magnetic order is undecided, since the lowest states are too close to rank with confidence. The spins lie 7.9 Å or more apart and hardly couple, so they would be paramagnetic at all but the lowest temperatures."]}, "run_times": {"this_property": ["HSE06 single point with band energies (61 atoms, 18 k-points, bands at 7 k-points, spin-polarised): 2.1 min on 32 vCPUs (Intel Xeon).", "r²SCAN+rVV10 single point with independent-particle optics (61 atoms, 80 k-points, 267 bands, k·p interpolation between the k-points, spin-polarised): 5.1 min on 16 vCPUs (Intel Xeon).", "r²SCAN+rVV10 single point with independent-particle optics (61 atoms, 80 k-points, 1 k-point for the optics, 79 empty bands, spin-polarised): 3.2 min on 16 vCPUs (Intel Xeon).", "Together these used 3.4 vCPU-hours."]}}